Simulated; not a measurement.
{"formula": "TlTiSnCl6", "space_group": "C2/c", "property": "effective masses", "method": {"name": "r²SCAN+U+rVV10 without spin–orbit coupling or phonons, as the bare bands' conductivity masses, averaged over each edge's carriers at 300 K", "program": "The DFT code and BoltzTraP2 26.3.1"}, "notes": ["A carrier's mass is the harmonic mean over directions.", "The distance to the next band is the least at one k-point, among the states within 0.1 eV of the edge.", "A density-of-states mass is that of one band with both spins which would hold as many carriers.", "The moments are held in their order, which a real crystal may have lost at 300 K. Another order, even of nearly the same energy, can halve or double a heavy mass.", "These masses can depend strongly on the U, and with the same U two codes differed by a quarter in one of our tests. Real carriers in such a crystal may hop as small polarons, which are left out.", "Coordinates of k are in the reciprocal axes of the conventional cell.", "The remaining notes are on the crystal's structure and ground state.", "In our tests on five chlorides and bromides, the gap in r²SCAN with a U was up to 1.5 eV too narrow.", "r²SCAN+U+rVV10 can choose the wrong magnetic order, or give one to a crystal that really has none.", "A U can give moments to a compound with one d electron that really has none, as it does the metal SrVO₃, and VO₂, whose ions really pair.", "With a U, an order of the d orbitals can distort a crystal far more than it really does."], "caution": "Some of these results are doubtful; see the notes after them.", "values": {"electron_mass_mₑ": 12, "electron_masses_by_direction_mₑ": {"at 20° from a": 6.0, "at 9° from [101]": 16, "along b": 48}, "electron_density_of_states_mass_mₑ": 9.0, "effective_density_of_conduction_states_at_300_K_per_cm3": 6.8e+20, "conduction_bottom_at": "zone-boundary point k = (0.5, 0.5, 0)", "distance_to_the_next_conduction_band_of_its_spin_eV": 0.0, "distance_to_the_conduction_bottom_of_the_other_spin_eV": 0.61, "hole_mass_mₑ": 2.5, "hole_masses_by_direction_mₑ": {"at 11° from [101]": 1.9, "along b": 2.2, "at 17° from [10−1]": 4.3}, "hole_density_of_states_mass_mₑ": 1.4, "effective_density_of_valence_states_at_300_K_per_cm3": 4.3e+19, "valence_top_at": "zone-boundary point k = (0, 1, 0)", "distance_to_the_next_valence_band_of_its_spin_eV": 0.01, "distance_to_the_valence_top_of_the_other_spin_eV": 0.76}, "structure": {"cell": {"a": 7.5, "b": 11.019, "c": 12.665, "beta": 92.72}, "sites": [["Tl", "4a", 0, 0, 0], ["Ti", "4e", 0, 0.338, 0.25], ["Sn", "4e", 0, 0.6916, 0.25], ["Cl", "8f", 0.1443, 0.4963, 0.8557], ["Cl", "8f", 0.179, 0.1899, 0.3564], ["Cl", "8f", 0.223, 0.3327, 0.1222]], "relaxed_in": "r²SCAN+U+rVV10 (U = 1.4 eV on Ti)", "starting_structure": "a calculated one from the Alexandria database"}, "ground_state": {"method": "r²SCAN+U+rVV10", "program": "dft", "energy_above_hull_meV_per_atom": 44, "magnetic_order": "ferromagnetic", "kind_of_order_is_decided_in_this_method": false}, "notes_on_the_results": {"notes": ["HSE06 puts the conduction bottom near k = (0.35, 0.8, −0.2), so the electrons' masses may differ from these.", "The remaining notes are on the crystal's structure and ground state.", "The crystal's relaxation moved far from the starting structure.", "The crystal's relaxation began in space group P-31c with 18 atoms in the primitive cell, and didn't keep that symmetry.", "The magnetic order is undecided, since the lowest states are too close to rank with confidence.", "The gap depends on the order: in r²SCAN+U+rVV10 and on the same k-points, another state, with opposed spins and no net moment, has a gap that is 0.15 eV wider."], "on_the_method": {"known_error": "We have no test on magnets or on bands as narrow as its electrons', whose masses depend strongly on the functional and the U, and whose real carriers often hop as small polarons."}}, "run_times": {"this_property": ["r²SCAN+U+rVV10 single point with band energies, 6 runs (18 atoms, 96 k-points, spin-polarised): from 25 s (bands at 5 k-points) to 85 s (bands at 320 k-points) on 16 vCPUs, summing to 5.3 min.", "BoltzTraP2, band interpolation and Boltzmann transport (18 atoms, 6 bands, 335 irreducible k-points): 10 s on 4 vCPUs (Intel Xeon).", "Together these used 86 vCPU-minutes."]}}